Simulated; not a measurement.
{"formula": "CaSc3S4", "space_group": "Cmmm", "property": "electric field gradients and quadrupole couplings", "method": {"name": "r²SCAN", "program": "dft", "known_error": "In our tests on 74 crystals, 83 quadrupole couplings of various elements lay typically 10% from the measured ones, and within 25% four times in five, though small ones can be far off."}, "notes": ["The gradients are for atoms at rest. Vzz is the tensor's principal value of largest size. A coupling is the size of eQVzz/h, for the isotope's tabulated quadrupole moment Q (Stone, IAEA, INDC(NDS)-0833, 2021). A site's number counts its element's sites in the structure's order."], "caution": "Some of these results are doubtful; see the notes after them.", "structure": {"cell": {"a": 7.538, "b": 10.627, "c": 3.743}, "sites": [["Ca", "2a", 0, 0, 0], ["Sc", "2b", 0.5, 0, 0], ["Sc", "4f", 0.25, 0.25, 0.5], ["S", "4h", 0.2615, 0, 0.5], ["S", "4i", 0, 0.2555, 0]], "relaxed_in": "r²SCAN", "starting_structure": "a calculated one from the Alexandria database"}, "values": {"sites": {"Ca": {"Vzz_1e21_V_per_m2": 0.21, "asymmetry": 0.6, "isotope": "43Ca", "quadrupole_coupling_size_MHz": 0.203, "highest_NQR_line_MHz": 0.042}, "Sc1": {"Vzz_1e21_V_per_m2": 0.09, "asymmetry": 0.76, "Vzz_axis": "along c", "isotope": "45Sc", "quadrupole_coupling_size_MHz": 0.465, "highest_NQR_line_MHz": 0.093}, "Sc2": {"Vzz_1e21_V_per_m2": 0.12, "asymmetry": 0.55, "Vzz_axis": "at 34° to its shortest bond (to S)", "isotope": "45Sc", "quadrupole_coupling_size_MHz": 0.633, "highest_NQR_line_MHz": 0.131}, "S1": {"Vzz_1e21_V_per_m2": 1.77, "asymmetry": 0.14, "isotope": "33S", "quadrupole_coupling_size_MHz": 2.98, "highest_NQR_line_MHz": 1.49}, "S2": {"Vzz_1e21_V_per_m2": -1.7, "asymmetry": 0.07, "isotope": "33S", "quadrupole_coupling_size_MHz": 2.85, "highest_NQR_line_MHz": 1.43}}}, "ground_state": {"method": "r²SCAN", "program": "dft", "energy_above_hull_meV_per_atom": 52, "magnetic_order": "none"}, "notes_on_the_results": {"notes": ["At Sc1, a coarser mesh of k-points changes the gradient by 14%.", "At Sc2, a coarser mesh of k-points changes the gradient by 28%.", "At Ca, S1 and S2, a coarser mesh of k-points may change the gradient by up to a quarter, or by 0.04 × 10²¹ V/m² where it is small."]}, "run_times": {"this_property": ["r²SCAN single point with electric field gradients, 2 runs (8 atoms): 9 s (2,662 k-points) and 9 s (1,248 k-points) on 16 vCPUs (AMD EPYC)."]}}